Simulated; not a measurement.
{"formula": "HgZnS2", "space_group": "Cm", "property": "point defect", "of": {"defect": "Hg on Zn's site", "site": ["Zn", "2a", 0.4916, 0, 0.4785]}, "method": {"name": "HSE06 supercell at one k-point, with the atoms held where r²SCAN left them after a search in PBEsol, and corrected for its size", "program": "VASP 6.6.1, with our DFT code for the band gap and the permittivities, and pydefect 0.10.1 for the correction"}, "notes": ["An electron that might trap itself beside it wasn't sought. Only the nearest neighbours are listed, so longer bonds may be left out."], "caution": "The crystal's structure or ground state is in some doubt; see the notes after the results.", "values": {"host_band_gap_eV": 1.52, "stable_charges": [0], "transition_levels": []}, "structure": {"cell": {"a": 13.21, "b": 3.96, "c": 6.98, "beta": 99.4}, "sites": [["Hg", "2a", 0, 0, 0], ["Hg", "2a", 0.2428, 0, 0.7271], ["Zn", "2a", 0.4916, 0, 0.4785], ["Zn", "2a", 0.7483, 0, 0.2392], ["S", "2a", 0.1968, 0, 0.0686], ["S", "2a", 0.4386, 0, 0.7799], ["S", "2a", 0.6703, 0, 0.5165], ["S", "2a", 0.9279, 0, 0.317]], "relaxed_in": "r²SCAN", "starting_structure": "a calculated one from the Alexandria database"}, "ground_state": {"method": "r²SCAN", "program": "our DFT code", "energy_above_hull_meV_per_atom": 29, "magnetic_order": "none"}, "notes_on_the_results": {"notes": ["Charges from +2 to −2 were calculated, in a supercell of 48 atoms whose images lie 10.6 Å apart. There, at one mean-value k-point, away from Γ, VASP relaxed 18 defect structures with PBEsol, and then, with r²SCAN, the best at each charge that the defect held. A relaxation stops, often at its first step in the second functional, once it is predicted to gain under 4 meV more in the first or 8 meV in the second, and that gain is counted. One that runs out of steps may have up to 50 meV left. The size correction (after Kumagai and Oba) uses a static permittivity of 12.5 to 16.0 by axis. Of two sites it is on the one that is lowest at a charge of 0, by 0.00 eV in PBEsol. Its other charges were started only there, and on another site its levels may differ.", "VASP then ran HSE06 on two of the defect's structures and on the perfect cell, with the atoms held. Those are the states that were stable in r²SCAN or might become so, and the hybrid hasn't tested any other charge. The valence-band top is the perfect cell's highest level, moved by r²SCAN's step from its k-point to the true top, and the gap of 1.5 eV is HSE06's by our DFT code. These values leave out spin–orbit coupling, which hardly changes the ground state's gap.", "The defect is neutral at every Fermi level, with no level found in the gap. No positive state was found to be stable in the gap (though the crossing (+2/0) lies only 0.04 eV inside the valence band). No negative state was found to be stable in the gap.", "Counting from the valence-band top, the study from r²SCAN's energies, in the same gap, has no level in the gap.", "At a charge of 0, it has 4 S at 2.53 Å, where Zn had 4 S at 2.32 to 2.36 Å.", "The remaining notes are on the crystal's structure and ground state.", "Without spin–orbit coupling, a narrow gap in r²SCAN of a compound of Sb, Te, Hg or Tl can be too wide as well as too narrow."], "on_the_method": {"known_error": "This sort of defect wasn't checked systematically, but donors' levels deeper than 0.1 eV were 0.3 eV from measured ones on average, and anion vacancies' 0.5 eV."}}, "run_times": {"this_property": ["Our DFT code, r²SCAN single point (8 atoms, 60 k-points): 12 s on 4 vCPUs (Intel Xeon).", "Our DFT code, HSE06 single point (8 atoms, 80 k-points): 56 s on 16 vCPUs (Intel Xeon).", "Our DFT code, r²SCAN single point with band energies (8 atoms, 135 k-points, bands at 4 k-points): 21 s on 4 vCPUs (Intel Xeon).", "Our DFT code, r²SCAN DFPT Γ-point phonons, permittivity and Born charges with their ground state (8 atoms, 128 k-points, further k-points of its own for the field's response): 67 s on 16 vCPUs (AMD EPYC).", "pydefect, finite-size charge corrections, 15 runs: 2 to 3 s each on 4 vCPUs, summing to 38 s.", "Its runs, timed or not, include those on the perfect crystal, and the semilocal search for the defect's structures."]}}